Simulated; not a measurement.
{"formula": "CaYMgIn", "space_group": "F-43m", "property": "orbital make-up of the electronic states", "method": {"name": "r²SCAN, with Löwdin's projections of the states", "program": "our DFT code", "known_error": "In our tests on 61 crystals, our DFT code and VASP agreed within 0.05 eV on a centre and 1 point on a share nine times in ten, but another choice of orbitals often changes a share by 10 to 60% of itself, and typically moves a centre by 0.1 eV, or by 0.3 for an early metal's d and 0.7 for a metal's p."}, "notes": ["Our DFT code projects the states on free atoms' orbitals, made orthogonal by Löwdin's method, and our own script averages over energy, so counts and shares are approximate.", "A shell's centre is the mean energy of the middle 80% of its filled states, over all its element's atoms, and its marks are the means around their 10% and 90% points. Its count includes its share of the bonds, so a formally empty shell has one too.", "Energies are from the Fermi level, and states are counted down to −17 eV. A shell may have gaps between its marks, so its centre is a mean and needn't be a level. Weight in a distant band can pull a mark far out, and the centre too.", "Densities of states are of both spins, and are converged to about 5%, except beside narrow peaks and in dips. Those at the Fermi level are averaged over about 0.1 eV, so beside a steep edge they take in its tail.", "The rest of the states lies in shells that aren't named, such as most elements' outer s, or in no orbital, as between the atoms. Most metals' empty p shells aren't projected on, so their neighbours' counts and shares take in part of that weight.", "The empty d shell of Ca is projected on for the shares, and not for the counts.", "The d shells of Ca and Y are wide enough to take in part of the neighbours' states, so their weight in the filled states and at the Fermi level can be too high.", "These states are calculated without spin–orbit coupling, which would split In 5p."], "structure": {"cell": {"a": 7.615}, "sites": [["Ca", "4a", 0, 0, 0], ["Y", "4b", 0.5, 0.5, 0.5], ["Mg", "4c", 0.25, 0.25, 0.25], ["In", "4d", 0.75, 0.75, 0.75]], "relaxed_in": "r²SCAN", "starting_structure": "a calculated one from the Alexandria database"}, "values": {"filled_shells": {"Y 4d": {"electrons_per_atom": 2.3, "centre_eV": -1.62, "lower_mark_eV": -4.2, "upper_mark_eV": -0.4}, "In 5s": {"electrons_per_atom": 1.4, "centre_eV": -5.75, "lower_mark_eV": -6.6, "upper_mark_eV": -3.7}, "In 5p": {"electrons_per_atom": 3.2, "centre_eV": -1.83, "lower_mark_eV": -3.7, "upper_mark_eV": -0.8}}, "states_at_the_fermi_level_per_eV_per_atom": 0.44, "mean_states_per_eV_per_atom_in_ranges_from_the_fermi_level": {"−1.5 to 0 eV": 0.58, "−0.3 to 0 eV": 0.27, "0 to 0.3 eV": 0.72, "0 to 1.5 eV": 0.91}, "shares_at_the_fermi_level_percent": {"Y 4d": 47, "Ca 3d": 28, "In 5p": 6, "In 5s": 1, "the rest": 18}, "states_at_the_fermi_level_per_eV_per_atom_of_its_element": {"Ca 3d": 0.5, "Y 4d": 0.83, "In 5s": 0.019, "In 5p": 0.098}}, "ground_state": {"method": "r²SCAN", "program": "our DFT code", "energy_above_hull_meV_per_atom": 37, "magnetic_order": "none"}, "notes_on_the_results": {"notes": ["Within 1.5 eV of the Fermi level the density of states, per eV and atom and averaged over about 0.1 eV, is highest (1.68) at +1.30 eV. Within 1.5 eV of the Fermi level it is lowest (0.24) at −0.20 eV."]}, "run_times": {"this_property": ["Our DFT code, r²SCAN single point with density of states, 2 runs (4 atoms, 8×8×8 k-mesh, 15×15×15 k-mesh for the density of states): 17 to 18 s each on 4 vCPUs (AMD EPYC).", "Of these, the runs added for the analysis of the shells (methods run: r²SCAN) used 72 vCPU-seconds.", "Of these, the runs added for the analysis of the Fermi level (methods run: r²SCAN) used 68 vCPU-seconds.", "A calculation may also rest on runs that weren't added for it."]}}